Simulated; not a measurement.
{"formula": "Cu2S", "space_group": "Pn-3m", "property": "refractive index and optical absorption", "method": {"name": "r²SCAN by independent particles, moved to HSE06's gap, without excitons, local fields, phonons or spin–orbit coupling", "program": "dft", "known_error": "In our tests on 54 crystals with direct gaps over 1.2 eV, it missed the refractive index measured below the gap by 3% on average, while Abbe numbers were about a quarter too high, and absorption near the edge was often only half the measured."}, "notes": ["The onsets share the error of HSE06's gap. In our tests on 80 compounds of Cu or Ag, HSE06 missed the measured gap by 0.35 eV on average, and was usually too narrow.", "The remaining notes are on the crystal's structure and ground state.", "r²SCAN puts Cu's and Ag's filled d levels too high, so such a compound's gap is typically 0.6 to 1.1 eV too narrow, and can close."], "caution": "Some of these results are doubtful; see the notes after them.", "structure": {"origin_choice": 2, "cell": {"a": 4.907}, "sites": [["Cu", "4b", 0, 0, 0], ["S", "2a", 0.25, 0.25, 0.25]], "relaxed_in": "r²SCAN", "starting_structure": "a calculated one from the Open Quantum Materials Database"}, "values": {"refractive_index_at_long_wavelengths": 2.47, "electronic_permittivity": 6.11, "refractive_index_at_589_nm": 2.69, "abbe_number": null, "onset_of_direct_absorption_at_1_per_μm_eV": 2.65, "onset_above_band_gap_eV": 0.0, "onset_of_direct_absorption_at_10_per_μm_eV": 2.86, "direct_absorption_at_589_nm_per_μm": 0, "efficiency_of_an_ideal_solar_cell_0.5_μm_thick_by_direct_absorption_percent": 9.7}, "ground_state": {"method": "r²SCAN", "program": "dft", "energy_above_hull_meV_per_atom": 101, "magnetic_order": "none"}, "notes_on_the_results": {"notes": ["Every transition is moved up by 0.99 eV, which makes the least direct gap 2.65 eV, as in HSE06. That is also its band gap.", "The transition across r²SCAN's least direct gap, at Γ, is allowed: its Kane energy 2|p|²/m is 4.65 eV, as a mean over polarisations. Several states lie at each end, and the Kane energy is summed over those at one end.", "Up to 10 eV, the mean ε₂, smoothed by 0.1 eV, has peaks of 8.7 at 4.7 eV, 9.8 at 5.5 eV and 5.1 at 8.1 eV.", "The index rises by 0.2817 from 656 to 486 nm, for an Abbe number of 6.0, which doesn't count, since the crystal absorbs at or near those wavelengths.", "Sunlight (AM1.5G) offers 4.5 mA/cm² above the band gap of 2.65 eV, of which a film 500 nm thick on a mirror, with no reflection at its front, absorbs 4.5. With only the radiative loss of a perfect absorber with that gap, a film's efficiency would be 9.7%.", "Spin–orbit coupling, which is left out, narrows the band gap by 0.08 eV, and may move the onsets by as much.", "The remaining notes are on the crystal's structure and ground state.", "Another structure of this formula, one from the Materials Project in space group P2_1/c, lies 82 meV per atom below the crystal.", "Another structure of this formula, one from the Materials Project in space group P4_32_12, lies 76 meV per atom below the crystal."]}, "run_times": {"this_property": ["HSE06 single point with band energies (6 atoms, 5×5×5 k-mesh, bands at 2 k-points): 13 s on 16 vCPUs (Intel Xeon).", "r²SCAN single point with independent-particle optics (6 atoms, 128 k-points, 68 bands, k·p interpolation between the k-points): 32 s on 4 vCPUs (Intel Xeon).", "r²SCAN single point with independent-particle optics (6 atoms, 128 k-points, 1 k-point for the optics, 11 empty bands): 10 s on 4 vCPUs (Intel Xeon).", "Together these used 6.3 vCPU-minutes."]}}